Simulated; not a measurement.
{"formula": "BiCu3S4", "space_group": "I-42m", "property": "surface energy and work function", "of": {"face": "(1 0 2)", "termination": "S, with BiCu3S2 at 0.22 Å beneath it as cut"}, "method": {"name": "r²SCAN on a slab", "program": "dft", "known_error": "In our r²SCAN tests, work functions were 0.2 eV too low on average and up to 0.7 (37 faces of 16 crystals), and five elements' mean surface energies within 21% of measurement; compounds' are untested."}, "notes": ["The surface stress is rough: in our test on one face of a metal, it went from 0.8 to 1.9 N/m with the mesh and the thickness.", "The cut breaks 7.1 Cu–S (2.27 to 2.29 Å) and 2.4 Bi–S (2.63 Å) bonds per nm², for the two new faces together.", "The slab is bare and stoichiometric. A learned potential (PET-OMat) chose its cut and starting positions, from which r²SCAN relaxed it. A reconstruction may have been missed, and no other thickness was tried.", "The values leave out spin–orbit coupling."], "caution": "Some of these results are doubtful; see the notes after them.", "values": {"surface_energy_J_per_m2": 0.28, "work_function_eV": 5.19, "tensile_surface_stress_averaged_over_directions_N_per_m": 0.3, "outer_atoms_move_out_from_slab_middle_A": {"S": -0.21}}, "structure": {"cell": {"a": 5.478, "c": 10.772}, "sites": [["Bi", "2a", 0, 0, 0], ["Cu", "2b", 0, 0, 0.5], ["Cu", "4d", 0, 0.5, 0.25], ["S", "8i", 0.2212, 0.2212, 0.3613]], "relaxed_in": "r²SCAN", "starting_structure": "a guess, made by putting other elements into another crystal's structure, and relaxing or resizing it with learned potentials", "slab": {"atoms": 48, "thickness_A": 11.5, "surface_cell": {"a": 5.48, "b": 15.36, "gamma": 90.0}}}, "ground_state": {"method": "r²SCAN", "program": "dft", "energy_above_hull_meV_per_atom": 35, "magnetic_order": "none"}, "notes_on_the_results": {"notes": ["The atoms of so soft a crystal can stay where the learned potential left them, with forces under the limit, so the outer atoms' moves are unsure."]}, "run_times": {"this_property": ["The learned potential PET-OMat, first guess at the structure, which DFT may not use (8 atoms): 8 s on 4 vCPUs (AMD EPYC).", "The learned potential PET-OMat, screening and relaxations of candidate slabs, 3 runs (at most 112 atoms): from 52 s (1 face) to 6.1 min (12 faces) on 16 vCPUs (AMD EPYC), summing to 8.4 min.", "r²SCAN relaxation in a fixed cell, 4 runs (cell with vacuum): from 28 s (24 atoms, 49 k-points, 5 steps) to 3.7 min (48 atoms, 18 k-points, 8 steps) on 16 vCPUs (AMD EPYC), summing to 6.4 min.", "r²SCAN single point, 6 runs: from 33 s (24 atoms, 100 k-points, cell with vacuum) to 2.7 min (48 atoms, 45 k-points, cell with vacuum) on 16 vCPUs (AMD EPYC), summing to 8.7 min.", "r²SCAN single point, 2 runs (8 atoms): 1.9 min (1,300 k-points) and 2.0 min (1,377 k-points) on 4 vCPUs (AMD EPYC).", "Together these used 6.5 vCPU-hours.", "These runs were for 4 cuts of its faces together."]}}